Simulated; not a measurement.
{"formula": "Ba2Pd4InGa3", "space_group": "P-4m2", "property": "Bader charges", "method": {"name": "r²SCAN, with Bader's analysis of the density", "program": "our DFT code", "known_error": "In our tests on over 100 crystals, our DFT code's and VASP's mean charges of an element differed by 0.01 e in the median, and by about 0.3 e at most, in perchlorates, where our DFT code's match a calculation with all the electrons."}, "notes": ["Sites are numbered by element in the order of the structure's list, and are given only where an element's atoms differ by 0.05 e or more.", "A Bader charge is not an oxidation state: in a salt it's usually smaller, and in an alloy it also counts how the atoms share the space.", "Our own script averages the atoms' charges, and gives any maximum of the density on a bond between two like atoms of a non-metal or metalloid to those atoms.", "Electrons between the atoms, as in an electride, count as an atom's unless the density has a maximum there."], "structure": {"cell": {"a": 4.552, "c": 10.64}, "sites": [["Ba", "2g", 0, 0.5, 0.2402], ["Pd", "1a", 0, 0, 0], ["Pd", "1b", 0.5, 0.5, 0], ["Pd", "2g", 0, 0.5, 0.6389], ["In", "1c", 0.5, 0.5, 0.5], ["Ga", "1d", 0, 0, 0.5], ["Ga", "2g", 0, 0.5, 0.8892]], "relaxed_in": "r²SCAN", "starting_structure": "a calculated one from the Alexandria database"}, "values": {"mean_charges_e": {"Ba": 1.27, "Pd": -0.83, "In": 0.3, "Ga": 0.16}, "charges_of_unlike_sites_e": {"Pd1": -0.72, "Pd2": -0.72, "Pd3": -0.95, "Ga1": 0.11, "Ga2": 0.19}, "mean_basin_volumes_Å3": {"Ba": 25.3, "Pd": 23.6, "In": 21.5, "Ga": 18.1}}, "ground_state": {"method": "r²SCAN", "program": "our DFT code", "energy_above_hull_meV_per_atom": 55, "magnetic_order": "none"}, "run_times": {"this_property": ["Our DFT code, r²SCAN single point with Bader charges (10 atoms, 384 k-points): 41 s on 4 vCPUs (AMD EPYC)."]}}